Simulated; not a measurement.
{"formula": "Pb2ZrTiO6", "space_group": "I4mm", "property": "Seebeck coefficient against doping and temperature", "of": {"carriers": "electrons"}, "method": {"name": "Boltzmann equation at a constant relaxation time, on HSE06's bands with spin–orbit coupling", "program": "The DFT code and BoltzTraP2 26.3.1", "known_error": "In our only tests with gaps over 1 eV in r²SCAN, on three oxides and TiCoSb, whose gaps reach 2.2 eV, it fell short of all 14 measured coefficients, typically by a third. Our tests had bands that were fitted to HSE06's levels at fewer k-points."}, "notes": ["Each mass is that of one parabolic band with as many electrons and the same conductivity or Seebeck coefficient.", "The values without an axis are for grains of all orientations side by side.", "While one sign of carrier conducts, the coefficient depends on how the relaxation time changes with energy, and not on its length. The second set of values has scattering in proportion to the density of states, which in doped crystals missed measurements by more, nearly always falling short, and sometimes had the wrong sign.", "Doping only moves the Fermi level in the static crystal's bands, which is crude at 10²¹ per cm³. Phonon drag and polarons are left out, and whether the crystal can be so doped or so heated isn't calculated.", "The remaining notes are on the crystal's structure and ground state.", "The gap in r²SCAN is typically 20 to 30% too narrow, by our tests."], "caution": "The crystal's structure or ground state is in some doubt; see the notes after the results.", "structure": {"cell": {"a": 5.679, "c": 8.428}, "sites": [["Pb", "4b", 0, 0.5, 0], ["Zr", "2a", 0, 0, 0.2235], ["Ti", "2a", 0, 0, 0.7208], ["O", "2a", 0, 0, 0.4527], ["O", "2a", 0, 0, 0.9351], ["O", "8c", 0.2427, 0.2427, 0.6829]], "relaxed_in": "r²SCAN", "starting_structure": "an ordered model of a disordered alloy, made by putting other elements into a structure from the Materials Project or the Crystallography Open Database and relaxing it with the learned potential PET-OMat"}, "values": {"net_doping_per_cm3": [1e+18, 1e+19, 1e+20, 1e+21], "seebeck_coefficient_microvolt_per_K": {"300 K": [-362, -174, -51, -45], "600 K": [-454, -261, -108, -80], "900 K": [-530, -336, -175, -111]}, "seebeck_coefficient_with_scattering_by_density_of_states_microvolt_per_K": {"300 K": [-323, -134, -21, -4], "600 K": [-400, -206, -43, 31], "900 K": [-451, -255, -77, 33]}, "seebeck_coefficient_by_axis_microvolt_per_K": {"a": {"300 K": [-365, -175, -50, -55], "600 K": [-458, -264, -121, -97], "900 K": [-548, -354, -202, -128]}, "c": {"300 K": [-359, -172, -51, -5], "600 K": [-450, -257, -94, -24], "900 K": [-510, -314, -139, -52]}}, "conductivity_over_relaxation_time_1e18_per_ohm_m_s": {"300 K": [0.076, 0.76, 6.9, 33], "600 K": [0.073, 0.72, 6.3, 32], "900 K": [0.063, 0.62, 5.3, 30]}, "conductivity_over_relaxation_time_by_axis_1e18_per_ohm_m_s": {"a": {"300 K": [0.058, 0.59, 5.2, 39], "600 K": [0.056, 0.56, 5.0, 37], "900 K": [0.051, 0.5, 4.6, 35]}, "c": {"300 K": [0.11, 1.1, 10, 21], "600 K": [0.1, 1.0, 8.8, 21], "900 K": [0.086, 0.84, 6.9, 21]}}, "fermi_level_above_the_conduction_band_bottom_eV": {"300 K": [-0.05, 0.03, 0.2, 0.46], "600 K": [-0.15, -0.02, 0.18, 0.45], "900 K": [-0.28, -0.09, 0.13, 0.42]}, "conductivity_mass_in_electron_masses": {"300 K": [0.37, 0.37, 0.41, 0.86], "600 K": [0.39, 0.39, 0.45, 0.88], "900 K": [0.45, 0.46, 0.53, 0.93]}, "seebeck_mass_in_electron_masses": {"300 K": [0.36, 0.35, 0.37, 1.5], "600 K": [0.37, 0.37, 0.43, 1.4], "900 K": [0.44, 0.45, 0.55, 1.4]}, "highest_power_factor_over_relaxation_time_1e10_W_per_m_K2_s": {"300 K": 6.6, "600 K": 21, "900 K": 37}, "doping_at_that_power_factor_per_cm3": {"300 K": 9e+20, "600 K": 1e+21, "900 K": 1e+21}, "seebeck_coefficient_at_that_power_factor_microvolt_per_K": {"300 K": -46, "600 K": -80, "900 K": -111}, "with_a_coefficient_of_at_least_100_microvolt_per_K": {"highest_power_factor_over_relaxation_time_1e10_W_per_m_K2_s": {"300 K": 2.4, "600 K": 7.6}, "doping_at_that_power_factor_per_cm3": {"300 K": 2e+19, "600 K": 1e+20}, "seebeck_coefficient_at_that_power_factor_microvolt_per_K": {"300 K": -134, "600 K": -100}}, "gap_of_these_bands_eV": 3.11}, "ground_state": {"method": "r²SCAN", "program": "dft", "energy_above_hull_meV_per_atom": 31, "magnetic_order": "none"}, "notes_on_the_results": {"notes": ["HSE06's levels were calculated at every k-point. A rough fit to them, from r²SCAN's bands, served only to choose the first of those k-points.", "The bands have a gap of 3.11 eV, against a gap of 2.55 eV in r²SCAN with spin–orbit coupling.", "Within 0.3 eV of their bottom, the conduction bands have minima at the zone-boundary point k = (0, 0, 1) (one valley). Here k is in the reciprocal axes of the conventional cell. Valleys with a barrier of under 15 meV between them count as one. Where two bands cross, the interpolation can make the crossing look like a valley.", "The sums count the calculated bands' states within 1.2 eV of the band edges, with BoltzTraP2's limit on the Fermi function's argument (fd._FD_XMAX) set to 60. For the second set, our script finds the mean squared velocity at each energy in bins of 0.005 meV, on up to eight randomly shifted k-meshes.", "BoltzTraP2 interpolated the bands from 182 k-points that symmetry leaves distinct, and misses further points near the edges by about 1 meV. As a check, the sums were repeated with those further points in the interpolation, with other random shifts. That changes the given tables of Seebeck coefficients and conductivities by 2% or less, with a coefficient's size taken as at least 86 μV/K and at most 500.", "The highest power factor is sought among the dopings of 10¹⁷ to 10²¹ per cm³ that give the coefficient the carriers' own sign, and leave the Fermi level within 0.5 eV of the gap. At 600 and 900 K it is still rising at one of those limits. At 300 and 600 K its coefficient is under 100 μV/K in size, so the carriers' own conduction of heat would leave a poor thermoelectric.", "The remaining notes are on the crystal's structure and ground state.", "Another structure of this formula, one from the Materials Project in space group P4mm, lies 10 meV per atom below the crystal."]}, "run_times": {"this_property": ["r²SCAN+SOC single point with band energies, 4 runs (10 atoms, 75 k-points): from 7 s (bands at 40 k-points) to 21 s (bands at 124 k-points) on 16 vCPUs (AMD EPYC), summing to 61 s.", "r²SCAN+SOC single point with band energies, 3 runs (10 atoms, 75 k-points): from 14 s (bands at 4 k-points) to 19 s (bands at 10 k-points) on 4 vCPUs, summing to 50 s.", "Gaussian-process model of a hybrid's correction to the bands, 5 runs: 2 to 4 s each on 4 vCPUs (AMD EPYC), summing to 13 s.", "HSE06+SOC single point with band energies, 8 runs (10 atoms, 3×3×3 k-mesh, light settings): from 55 s (bands at 6 k-points) to 21 min (bands at 139 k-points) on 16 vCPUs, summing to 47 min.", "BoltzTraP2, band interpolation and Boltzmann transport, 2 runs (10 atoms, 12 bands): 29 s (182 irreducible k-points) and 30 s (222 irreducible k-points) on 4 vCPUs (Intel Xeon).", "BoltzTraP2, band interpolation and search for valleys (10 atoms, 12 bands, 182 irreducible k-points): 4 s on 4 vCPUs (Intel Xeon).", "Together these used 13 vCPU-hours."]}}